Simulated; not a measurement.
{"formula": "Pd2Pt9Zn", "space_group": "P4/mmm", "property": "optical response and colour of a metal", "method": {"name": "r²SCAN", "program": "dft", "known_error": "In our tests on 21 metals, its reflectance near 633 nm missed the measured one by 4 percentage points in the median, but by 19 to 28 in copper, TiN and AuAl₂, and in an earlier test by 38 in VN."}, "notes": ["The spectrum is that of independent particles, without local fields or spin–orbit coupling. The free electrons' damping isn't calculated, but taken as 0.1 eV. The transitions between bands are smeared by 0.1 eV, and their lifetimes, which would smooth peaks and dips, are left out.", "A reflectance is a flat surface's at normal incidence, and the colour is that of its mirror reflection in daylight. They and ε are means over polarisations. The film is free-standing and has that mean ε, and the sunlight is AM1.5G. The sphere is far smaller than the wavelength, and a value for a range is a mean over photon energy.", "The lowest plasmon is taken as the first energy at which ε₁ rises through zero with an ε₂ under 2, or under 5 if that zero is sharp."], "structure": {"cell": {"a": 3.902, "c": 11.837}, "sites": [["Pd", "2g", 0, 0, 0.3326], ["Pt", "1c", 0.5, 0.5, 0], ["Pt", "2e", 0, 0.5, 0.5], ["Pt", "2h", 0.5, 0.5, 0.3302], ["Pt", "4i", 0, 0.5, 0.1625], ["Zn", "1a", 0, 0, 0]], "relaxed_in": "r²SCAN", "starting_structure": "a calculated one from the Alexandria database"}, "values": {"unscreened_plasma_energy_of_free_electrons_eV": 5.34, "least_unscreened_plasma_energy_over_polarisations_eV": 4.27, "polarisation_of_plasmon_and_onset": "across c", "lowest_plasmon_eV": null, "interband_onset_eV": null, "reflectance_percent": {"450 nm": 68, "550 nm": 76, "633 nm": 77, "650 nm": 77}, "permittivity_at_633_nm": {"ε1": -23, "ε2": 24}, "interband_ε2": {"0.5 eV": 156, "0.75 eV": 104, "1 eV": 64, "1.25 eV": 46, "1.5 eV": 34, "2 eV": 22, "3 eV": 11, "5 eV": 4.6}, "plasmonic_quality_−ε1/ε2_at_633_nm": 0.97, "colour_CIELAB": {"L*": 90, "a*": -1, "b*": 6, "C*": 6}, "sunlight_absorbed_by_an_opaque_piece_percent": 22, "daylight_through_a_10_nm_film_percent": 18, "width_of_hyperbolic_range_eV": 0.0, "absorption_of_a_small_sphere_in_water_um2_per_um3": {"400 to 700 nm": 13, "700 to 1350 nm": 2.1}, "mean_interband_ε2_from_800_to_2500_nm": 74}, "ground_state": {"method": "r²SCAN", "program": "dft", "energy_above_hull_meV_per_atom": 0, "magnetic_order": "none"}, "notes_on_the_results": {"notes": ["The free electrons' plasma energy is 5.34 eV (5.8 across c and 4.3 along c). The plasmon is given for light polarised across c, where the crystal conducts best. That polarisation's ε₁ first rises through zero at 6.04 eV, but with an ε₂ of 3.7 that is too damped to count as a plasmon. With such a loss a zero counts only if its width is under a fifth of its energy, and this one's width is 4.21 eV. That polarisation has no plasmon up to 24 eV.", "Up to 8 eV, the mean ε₂ of the transitions between bands has a local peak of 4.7 at 6.8 eV. For light polarised across c, the ε₂ of the transitions between bands is already over 1 at 0.3 eV, the lowest energy that is looked at, so no onset is given.", "The absorption of a small sphere of it in water has no strong, clear peak between 0.5 and 5 eV, but rises to 113 μm² per μm³ by 5 eV. The sphere's plasmon needs ε₁ near −3.5 and a small ε₂."]}, "run_times": {"this_property": ["r²SCAN single point with independent-particle optics (12 atoms, 324 k-points, 162-point k-mesh for the optics, 218 bands, k·p interpolation between the k-points): 3.2 min on 4 vCPUs (AMD EPYC)."]}}